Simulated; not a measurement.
{"formula": "ErNiGa2", "space_group": "Cmcm", "property": "phonon spectrum", "method": {"name": "harmonic phonons by finite displacements in r²SCAN", "program": "Our DFT code for the forces and phonopy 4.13 for the interpolation, with our own scripts for the force constants and sums", "known_error": "In our tests on crystals that r²SCAN makes metals without moments, the entropy at 298 K was typically 2% from the measured one and at worst 13% too low (13 crystals), the highest optical frequency at Γ, without any longitudinal shift, typically 4% and at worst 14% (14), and the zone's boundary wasn't tested."}, "notes": ["The force constants are from frozen waves at 14 distinct wavevectors, on a superlattice that is at least 13 Å across.", "The electrons are smeared by 0.15 eV, which weakens any anomaly that comes from the Fermi surface.", "The sums over the modes are given whether or not the crystal survives to each temperature, and leave out anharmonicity, thermal expansion and the electrons' part.", "The sums also lack the part of the 4f electrons that are held in the core.", "The k-points can move a metal's low modes far: in our tests a denser mesh raised one by half in one metal, and made a large imaginary one real in another.", "An instability that the Fermi surface causes between the calculated wavevectors could be missed, as could a weak one to a uniform strain.", "The Debye temperature is that of a Debye spectrum with the same mean frequency, and can lie far from the usual one, which rests on the sound waves.", "The dispersion's lines are in the reciprocal axes of the conventional cell, and run from Γ up to the wave that doubles the primitive cell. A point with * is interpolated, which is least sure for the lowest branches, and can make a real mode imaginary.", "Wavevectors q are in the reciprocal axes of the conventional cell. After ≡ comes the shortest equivalent one.", "Our tests of these vibrations against measurement had no crystal with a partly filled 4f shell in the core.", "The remaining notes are on the crystal's structure and ground state.", "Er is calculated as trivalent, with its 4f electrons held in the core, so their moment and levels are left out. Its PAW file is pslibrary's, regenerated with an added f projector that was set by agreement with VASP."], "caution": "The crystal's structure or ground state is in some doubt; see the notes after the results.", "values": {"has_imaginary_modes": false, "highest_frequency_cm-1": 247, "optical_frequencies_at_gamma_cm-1": [85, 91, 103, 106, 127, 135, 136, 140, 141, 151, 155, 166, 171, 177, 184, 211, 216, 223, 224, 231, 233], "frequencies_at_zone_boundary_cm-1": {"q = (0, 0, 1/2)": [59, 59, 77, 77, 95, 95, 115, 115, 124, 124, 126, 126, 162, 162, 169, 169, 185, 185, 200, 200, 226, 226, 239, 239], "q = (1, 0, 0) ≡ (0, 1, 0)": [64, 66, 72, 79, 95, 101, 101, 117, 119, 133, 133, 144, 152, 158, 160, 161, 165, 199, 212, 213, 220, 230, 231, 232], "q = (1/2, 1/2, 0)": [68, 69, 69, 92, 100, 104, 111, 116, 120, 138, 141, 146, 160, 162, 163, 170, 180, 190, 195, 199, 215, 215, 245, 247], "q = (1/2, 1/2, 1/2)": [73, 73, 84, 84, 92, 92, 114, 114, 130, 130, 135, 135, 169, 169, 174, 174, 190, 190, 195, 195, 218, 218, 243, 243], "q = (1, 0, 1/2) ≡ (0, 1, 1/2)": [75, 75, 85, 85, 99, 99, 109, 109, 109, 109, 135, 135, 162, 162, 168, 168, 181, 181, 200, 200, 224, 224, 240, 240]}, "dispersion_cm-1": {"(ζ, 0, 0)": {"ζ = 0": [0, 0, 0, 85, 91, 103, 106, 127, 135, 136, 140, 141, 151, 155, 166, 171, 177, 184, 211, 216, 223, 224, 231, 233], "ζ = 1/4*": [45, 65, 78, 91, 94, 95, 96, 127, 127, 128, 133, 152, 153, 157, 172, 172, 178, 184, 211, 212, 213, 215, 240, 241], "ζ = 1/2": [68, 70, 78, 79, 93, 104, 111, 124, 125, 135, 138, 147, 161, 161, 164, 165, 185, 188, 196, 198, 215, 215, 246, 246], "ζ = 3/4*": [65, 66, 85, 85, 100, 101, 102, 118, 127, 128, 135, 145, 149, 151, 162, 166, 176, 193, 212, 213, 213, 217, 239, 240], "ζ = 1": [64, 66, 72, 79, 95, 101, 101, 117, 119, 133, 133, 144, 152, 158, 160, 161, 165, 199, 212, 213, 220, 230, 231, 232]}, "(0, ζ, 0)": {"ζ = 0": [0, 0, 0, 85, 91, 103, 106, 127, 135, 136, 140, 141, 151, 155, 166, 171, 177, 184, 211, 216, 223, 224, 231, 233], "ζ = 1/4*": [19, 22, 35, 89, 90, 99, 107, 125, 135, 136, 137, 143, 151, 155, 165, 171, 175, 187, 211, 216, 222, 225, 231, 233], "ζ = 1/2": [38, 41, 66, 87, 92, 97, 106, 123, 129, 134, 136, 149, 152, 153, 164, 169, 170, 193, 212, 215, 221, 227, 231, 233], "ζ = 3/4*": [55, 57, 80, 84, 88, 99, 103, 120, 121, 133, 135, 148, 152, 155, 162, 162, 167, 197, 212, 214, 220, 230, 230, 233], "ζ = 1": [64, 66, 72, 79, 95, 101, 101, 117, 119, 133, 133, 144, 152, 158, 160, 161, 165, 199, 212, 213, 220, 230, 231, 232]}, "(0, 0, ζ)": {"ζ = 0": [0, 0, 0, 85, 91, 103, 106, 127, 135, 136, 140, 141, 151, 155, 166, 171, 177, 184, 211, 216, 223, 224, 231, 233], "ζ = 1/8*": [17, 21, 27, 83, 91, 104, 108, 126, 130, 134, 137, 140, 155, 157, 167, 167, 178, 185, 210, 210, 223, 229, 230, 233], "ζ = 1/4*": [33, 42, 51, 79, 91, 106, 113, 121, 125, 128, 132, 139, 160, 161, 162, 169, 179, 188, 203, 208, 223, 229, 235, 235], "ζ = 3/8*": [47, 61, 65, 81, 88, 104, 115, 119, 121, 124, 128, 133, 161, 162, 166, 170, 181, 188, 198, 204, 224, 227, 238, 238], "ζ = 1/2": [59, 59, 77, 77, 95, 95, 115, 115, 124, 124, 126, 126, 162, 162, 169, 169, 185, 185, 200, 200, 226, 226, 239, 239]}}, "density_of_states": {"bin_width_cm-1": 20, "percent_of_modes": [0, 1, 2, 8, 13, 9, 13, 8, 15, 9, 9, 7, 5]}, "mean_frequency_cm-1": 150, "mean_frequency_by_element_cm-1": {"Er": 104, "Ni": 178, "Ga": 158}, "debye_temperature_of_the_mean_frequency_K": 287, "widest_gap_cm-1": 0, "zero_point_energy_meV_per_atom": 27.8, "vibrational_free_energy_meV_per_atom": {"50 K": 27, "100 K": 23, "200 K": 3, "298 K": -29, "600 K": -170, "1000 K": -417}, "vibrational_entropy_J_per_K_mol_atoms": {"50 K": 3.6, "100 K": 12.4, "200 K": 26.3, "298 K": 35.6, "600 K": 52.6, "1000 K": 65.2}, "isochoric_heat_capacity_J_per_K_mol_atoms": {"50 K": 8.0, "100 K": 17.1, "200 K": 22.5, "298 K": 23.8, "600 K": 24.6, "1000 K": 24.8}, "isochoric_specific_heat_at_298_K_J_per_g_K": 0.26, "mean_on_site_force_constant_N_per_m": {"Er": 121, "Ni": 117, "Ga": 113}, "rms_displacement_along_one_axis_at_298_K_Å": {"Er": 0.078, "Ni": 0.079, "Ga": 0.083}, "rms_displacement_along_one_axis_at_0_K_Å": {"Er": 0.033, "Ni": 0.043, "Ga": 0.042}, "rms_displacement_by_axis_at_298_K_Å": {"Er": {"a": 0.079, "b": 0.077, "c": 0.078}, "Ni": {"a": 0.073, "b": 0.08, "c": 0.084}, "Ga": {"a": 0.082, "b": 0.094, "c": 0.073}}}, "structure": {"cell": {"a": 4.077, "b": 9.922, "c": 6.57}, "sites": [["Er", "4c", 0, 0.0725, 0.25], ["Ni", "4c", 0, 0.7904, 0.25], ["Ga", "8f", 0, 0.3562, 0.054]], "relaxed_in": "r²SCAN", "starting_structure": "a calculated one from the Materials Project"}, "ground_state": {"method": "r²SCAN", "program": "our DFT code", "energy_above_hull_meV_per_atom": 0, "magnetic_order_without_4f_moments": "none"}, "notes_on_the_results": {"notes": ["The zone's boundary is listed only where a wave doubles the cell. The softest mode there has 53% of its kinetic energy on Er, 35% on Ga and 13% on Ni, and moves the atoms mostly along b. Er moves furthest.", "The spectrum has no gap wider than 6 cm⁻¹.", "The remaining notes are on the crystal's structure and ground state.", "Learned potentials relaxed some other structures of this formula and put them higher, and DFT didn't calculate them, so one may still be lower."]}, "run_times": {"this_property": ["Our DFT code, r²SCAN single point, 75 runs: from 24 s (8 atoms, 768 k-points) to 8.4 min (32 atoms, 192 k-points) on 16 vCPUs, summing to 4.1 h.", "phonopy, phonon spectrum and thermal properties from given force constants (8 atoms): 2 s on 4 vCPUs (AMD EPYC).", "phonopy, phonon density of states from given force constants (8 atoms): 2 s on 4 vCPUs (AMD EPYC).", "phonopy, phonon dispersion from given force constants (8 atoms): 2 s on 4 vCPUs (AMD EPYC).", "Together these used 66 vCPU-hours."]}}